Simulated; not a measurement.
{"subject": "A step of wet etching: the Si–Cl bond of SiCl₂(OH)–Cl, attacked in water by H₃O⁺ (hydrolysis), with 3 further water molecules", "context": "The molecule can be a dissolved product of etching. The etchant is met in acid baths. Clusters and etchants are crossed systematically, so this needn't be a workable etch, and one step's rate isn't a film's etch rate.", "cluster_smiles": "O[Si:1](Cl)(Cl)[Cl:2]", "etchant_smiles": "[OH3+:3]", "numbered_atoms": "1 is the centre, 2 leaves it, and 3 or an atom like it attacks. Protons on N, O, S and halogens are free to move, so the names are of the starting forms.", "total_charge": 1, "method": {"search": "A learned potential (OrbMol-v2), with a correction for the solvent that we fitted to DFT, searched at random for the complexes, intermediates and saddles, with protons passing directly or by way of the other molecules. It kept only paths on which the named etchant breaks the named bond, though a water may bind the centre too, and which leave the cluster's other bonds whole. So an attack by another of the molecules, on another bond or on a capping group may be faster. Most of that search ran on a quicker network that we taught to copy the potential, which then refined the lowest. All structures are closed shells, so no path by way of radicals, or of the solid's own electrons and holes, was searched.", "structures_and_vibrations": "B3LYP-D4 in PySCF, in a C-PCM continuum of water with SMD's radii (but at least 2 Å for metals), then converged the lowest candidates, followed each saddle downhill to both its ends by relaxations in short steps, and gave the vibrations, by differences of its forces. Its basis is def2-SVP on H to F, and def2-TZVP on heavier atoms without the main groups' f functions, with diffuse functions on N, chalcogens and halogens. Every structure, vibration and energy here is from DFT or beyond. ", "energies": "Final energies are single points by PySCF, in the def2-TZVPD basis with density fitting, in SMD's continuum of water at 25 °C, with SMD18's radii for Br and I and at least 2 Å for each metal. Elements past Kr have def2's scalar-relativistic core potentials, and there is no other relativity, no spin–orbit coupling and no counterpoise correction. The second continuum is C-PCM, with 1.2 times the van der Waals radii (1.32 Å for H, and at least 2.4 Å for metals) and no surface tensions. The values in a vacuum are on the same structures. There most ions with two or more negative charges don't bind their last electrons, which only the basis holds in. CCSD(T) is a composite estimate of its basis limit in a vacuum, with ωB97M-V's solvation energy added: Hartree–Fock in quadruple zeta, MP2's correlation extrapolated from triple and quadruple zeta (both by PySCF), and Psi4's DLPNO-CCSD(T) less its local MP2 in triple zeta, with its normal cut-offs, but for a tight one on pairs and looser ones on triples. The bases are jun-cc-pV(n+d)Z for H, B to F and Al to Cl, cc-pwCVnZ for the d block, and aug-cc-pwCVnZ less its highest diffuse shell for the heavier p block, with core potentials from Cu on. The d block's outer cores and the heavier p block's d shells are correlated, and other cores are frozen. On 14 small reactions of ours, the local approximation was 0.014 eV (0.6% of their mean size) from canonical CCSD(T) on average, and at most 0.04 eV (3%), and bound every complex a little too weakly.", "charges_and_bond_orders": "Charges, Wiberg's bond orders (both in intrinsic atomic orbitals) and frontier levels are ωB97M-V's in SMD. Atoms are numbered by their lines in that point's own structure, and angles are in degrees.", "free_energies": "A free energy adds to each method's energy the zero-point and thermal terms of a rigid rotor and harmonic oscillator, with Grimme's free-rotor entropy for soft modes, at 1 mol/L. Each state is the lowest arrangement that was found for it, with no symmetry number or entropy of conformers, so values are for one bond. Changes of conformer and of hydrogen bonds, the moves of protons away from an intermediate's centre or within the reactants' and products' complexes, and a metal's uptake of water are all taken to be fast.", "barriers_and_rates": "The barrier is the largest rise in free energy along the path, from the separate reactants, their complex, or any intermediate that is reached before that rise's top. B3LYP-D4, with estimated thermal terms, judges which minima off the path are so reached. But where such a minimum seemed deep enough to raise the barrier, and its way in lay within about 30 kJ/mol of that top, ωB97M-V at 25 °C settles it for all methods. Every method's barrier is along the path that is lowest by ωB97M-V, which needn't be its own lowest. Rates are Eyring's, with no tunnelling or recrossing. The continuum is that of pure water at 25 °C at every temperature, which is a rough stand-in for a hot or concentrated bath, and its own entropy is counted in the energy. Bringing molecules together costs a gas's entropy here, so a barrier from the separate reactants probably grows too fast with temperature, by roughly 15 kJ/mol in 100 K, and these rates give no reliable activation energy."}, "known_errors": "These calculations missed their check against measurements, in every method. On 31 measured rates of molecules in water, ωB97M-V's barriers are 13 kJ/mol (17%) off on average, which is over a hundredfold in rate. It orders 49 of 53 clearly different pairs of molecules' rates rightly, but its differences are about as far off as the measured ones are large. Against 19 etch rates of Si, Ge and their compounds, each taken as one site's barrier, it's 27 kJ/mol (30%) off, and orders only 16 of 21 clear pairs rightly, so it doesn't predict selectivities. Its 22 activation energies are 30 kJ/mol (51%) too low on average. No molecule tested an oxidation, fluoride's attack on Si, or any bond of Si or Ge but Si–O, and nothing tested HfO₂, ZrO₂, a low-k film or any III–V compound but AlN. H₃O⁺ has to stay beside the bond, and one of its own few waters attacks, so its barrier is probably higher than in a bath. Water's own path also runs in such a bath, so a barrier above water's doesn't mean that this etchant slows the step. In our own tests, three new searches in place of the one, with an earlier and less thorough way of following them up, moved 102 barriers by 4 kJ/mol (6%) on average, 13 of them by over 10, and by at most 26. Converging and vibrating the structures again in a triple-zeta basis on every atom moved 21 smaller cases' barriers by 1.2 kJ/mol (1.4%) on average, and by at most 4. The forces leave out the grid's response. Adding it, on a finer grid, moved 34 structures' free energies by 0.3 kJ/mol on average (0.4% of a typical barrier), and by at most 3.", "separate_reactants": {"about": "The zero of every level is the cluster alone at 1 mol/L, and the etchant together with its waters at 1 mol/L, each in the continuum.", "cluster": {"centre": "Si2", "centre's_charge": 1.42, "centre's_neighbours": [{"atoms": "Si2–Cl5", "group": "Cl, which leaves", "length_ang": 2.039, "bond_order": 0.89, "charge": -0.32, "hydrogen_bonds_accepted": 0}, {"atoms": "Si2–O1", "group": "OH", "length_ang": 1.613, "bond_order": 0.78, "charge": -0.89, "hydrogen_bonds_accepted": 0, "angle_from_the_leaving_atom": 106}, {"atoms": "Si2–Cl3", "group": "Cl", "length_ang": 2.047, "bond_order": 0.88, "charge": -0.33, "hydrogen_bonds_accepted": 0, "angle_from_the_leaving_atom": 109}, {"atoms": "Si2–Cl4", "group": "Cl", "length_ang": 2.047, "bond_order": 0.88, "charge": -0.33, "hydrogen_bonds_accepted": 0, "angle_from_the_leaving_atom": 109}], "highest_filled_eV": -11.583, "lowest_empty_eV": 0.456}, "etchant_with_its_waters": {"molecules": "H₃O⁺ + 3 H₂O", "highest_filled_eV": -12.24, "imaginary_modes_counted_as_real_per_cm": ["30i"]}}, "mechanism": "associative: the centre takes a new group, and the bond breaks afterwards", "lowest_path_found": [{"point": "the reactants' complex", "molecules": "SiHOCl₃ + H₃O⁺ + 3 H₂O", "energy_without_thermal_terms_by_ωB97M-V_kJ_per_mol": -26.5, "centre": "Si2", "centre's_charge": 1.41, "centre's_neighbours": [{"atoms": "Si2–Cl5", "group": "Cl, which leaves", "length_ang": 2.05, "bond_order": 0.87, "charge": -0.33, "hydrogen_bonds_accepted": 0}, {"atoms": "Si2–O1", "group": "OH", "length_ang": 1.607, "bond_order": 0.79, "charge": -0.89, "hydrogen_bonds_accepted": 1, "angle_from_the_leaving_atom": 112}, {"atoms": "Si2–Cl3", "group": "Cl", "length_ang": 2.049, "bond_order": 0.88, "charge": -0.32, "hydrogen_bonds_accepted": 0, "angle_from_the_leaving_atom": 108}, {"atoms": "Si2–Cl4", "group": "Cl", "length_ang": 2.043, "bond_order": 0.89, "charge": -0.32, "hydrogen_bonds_accepted": 0, "angle_from_the_leaving_atom": 109}]}, {"point": "saddle 1", "what": "Between the two ends of its descents, Si2–O9 forms.", "unstable_mode_per_cm": "155i", "that_mode_mostly_changes": ["Si2–O9"], "free_energy_at_25_C_kJ_per_mol": {"ωB97M-V": 71.4, "PBE0-D3(BJ)": 72.2, "r²SCAN-D4": 70.4, "LC-ωPBE-D3(BJ)": 74.6, "CCSD(T)": 78.6, "ωB97M-V in C-PCM": 77.7}, "energy_without_thermal_terms_by_ωB97M-V_kJ_per_mol": 0.4, "centre": "Si2", "centre's_charge": 1.39, "centre's_neighbours": [{"atoms": "Si2–Cl5", "group": "Cl, which leaves", "length_ang": 2.119, "bond_order": 0.77, "charge": -0.4, "hydrogen_bonds_accepted": 0}, {"atoms": "Si2–O1", "group": "OH", "length_ang": 1.64, "bond_order": 0.74, "charge": -0.86, "hydrogen_bonds_accepted": 1, "angle_from_the_leaving_atom": 96}, {"atoms": "Si2–Cl3", "group": "Cl", "length_ang": 2.071, "bond_order": 0.85, "charge": -0.34, "hydrogen_bonds_accepted": 0, "angle_from_the_leaving_atom": 99}, {"atoms": "Si2–Cl4", "group": "Cl", "length_ang": 2.068, "bond_order": 0.86, "charge": -0.33, "hydrogen_bonds_accepted": 0, "angle_from_the_leaving_atom": 99}, {"atoms": "Si2–O9", "group": "OH₂", "length_ang": 2.268, "bond_order": 0.22, "charge": -0.73, "hydrogen_bonds_accepted": 0, "angle_from_the_leaving_atom": 175}]}, {"point": "intermediate 1", "what": "an adduct", "molecules": "SiH₃O₂Cl₃ + H₃O⁺ + 2 H₂O", "free_energy_at_25_C_kJ_per_mol": {"ωB97M-V": 67.3, "PBE0-D3(BJ)": 69.3, "r²SCAN-D4": 66.8, "LC-ωPBE-D3(BJ)": 72.5, "CCSD(T)": 72.4, "ωB97M-V in C-PCM": 85.8}, "energy_without_thermal_terms_by_ωB97M-V_kJ_per_mol": -16.1, "centre": "Si2", "centre's_charge": 1.42, "centre's_neighbours": [{"atoms": "Si2–Cl5", "group": "Cl, which leaves", "length_ang": 2.094, "bond_order": 0.82, "charge": -0.36, "hydrogen_bonds_accepted": 0}, {"atoms": "Si2–O1", "group": "OH", "length_ang": 1.667, "bond_order": 0.69, "charge": -0.84, "hydrogen_bonds_accepted": 1, "angle_from_the_leaving_atom": 120}, {"atoms": "Si2–Cl3", "group": "Cl", "length_ang": 2.211, "bond_order": 0.67, "charge": -0.47, "hydrogen_bonds_accepted": 0, "angle_from_the_leaving_atom": 93}, {"atoms": "Si2–Cl4", "group": "Cl", "length_ang": 2.094, "bond_order": 0.82, "charge": -0.36, "hydrogen_bonds_accepted": 0, "angle_from_the_leaving_atom": 119}, {"atoms": "Si2–O8", "group": "OH₂", "length_ang": 1.878, "bond_order": 0.42, "charge": -0.69, "hydrogen_bonds_accepted": 0, "angle_from_the_leaving_atom": 87}]}, {"point": "saddle 2", "what": "Between the two ends of its descents, H14 moves from O6 to O7.", "unstable_mode_per_cm": "451i", "that_mode_mostly_changes": ["O6–H14", "O7–H14"], "free_energy_at_25_C_kJ_per_mol": {"ωB97M-V": 66.4, "PBE0-D3(BJ)": 62.0, "r²SCAN-D4": 58.0, "LC-ωPBE-D3(BJ)": 67.0, "CCSD(T)": 74.1, "ωB97M-V in C-PCM": 79.2}, "energy_without_thermal_terms_by_ωB97M-V_kJ_per_mol": -3.1, "note": "By ωB97M-V, with the thermal terms, it lies under a neighbouring minimum, and so is no barrier from that side.", "centre": "Si2", "centre's_charge": 1.44, "centre's_neighbours": [{"atoms": "Si2–Cl5", "group": "Cl, which leaves", "length_ang": 2.109, "bond_order": 0.81, "charge": -0.38, "hydrogen_bonds_accepted": 0}, {"atoms": "Si2–O1", "group": "OH", "length_ang": 1.675, "bond_order": 0.67, "charge": -0.83, "hydrogen_bonds_accepted": 1, "angle_from_the_leaving_atom": 124}, {"atoms": "Si2–Cl3", "group": "Cl", "length_ang": 2.109, "bond_order": 0.8, "charge": -0.38, "hydrogen_bonds_accepted": 0, "angle_from_the_leaving_atom": 115}, {"atoms": "Si2–Cl4", "group": "Cl", "length_ang": 2.262, "bond_order": 0.63, "charge": -0.5, "hydrogen_bonds_accepted": 0, "angle_from_the_leaving_atom": 91}, {"atoms": "Si2–O6", "group": "OH", "length_ang": 1.781, "bond_order": 0.51, "charge": -0.78, "hydrogen_bonds_accepted": 1, "angle_from_the_leaving_atom": 90}], "other_changing_bonds": [{"atoms": "O6–H14", "length_ang": 1.223, "bond_order": 0.4}, {"atoms": "O7–H14", "length_ang": 1.192, "bond_order": 0.43}]}, {"point": "intermediate 2", "what": "an adduct", "molecules": "SiH₂O₂Cl₃⁻ + 2 H₃O⁺ + H₂O", "free_energy_at_25_C_kJ_per_mol": {"ωB97M-V": 61.9, "PBE0-D3(BJ)": 61.0, "r²SCAN-D4": 57.6, "LC-ωPBE-D3(BJ)": 66.1, "CCSD(T)": 70.1, "ωB97M-V in C-PCM": 78.9}, "energy_without_thermal_terms_by_ωB97M-V_kJ_per_mol": -17.6, "centre": "Si2", "centre's_charge": 1.49, "centre's_neighbours": [{"atoms": "Si2–Cl5", "group": "Cl, which leaves", "length_ang": 2.197, "bond_order": 0.66, "charge": -0.48, "hydrogen_bonds_accepted": 0}, {"atoms": "Si2–O1", "group": "OH", "length_ang": 1.675, "bond_order": 0.68, "charge": -0.83, "hydrogen_bonds_accepted": 1, "angle_from_the_leaving_atom": 90}, {"atoms": "Si2–Cl3", "group": "Cl", "length_ang": 2.094, "bond_order": 0.83, "charge": -0.36, "hydrogen_bonds_accepted": 0, "angle_from_the_leaving_atom": 94}, {"atoms": "Si2–Cl4", "group": "Cl", "length_ang": 2.336, "bond_order": 0.54, "charge": -0.56, "hydrogen_bonds_accepted": 0, "angle_from_the_leaving_atom": 176}, {"atoms": "Si2–O6", "group": "OH", "length_ang": 1.675, "bond_order": 0.68, "charge": -0.83, "hydrogen_bonds_accepted": 1, "angle_from_the_leaving_atom": 90}]}, {"point": "saddle 3", "what": "Between the two ends of its descents, Si2–Cl5 breaks.", "unstable_mode_per_cm": "120i", "that_mode_mostly_changes": ["Si2–Cl5"], "free_energy_at_25_C_kJ_per_mol": {"ωB97M-V": 66.8, "PBE0-D3(BJ)": 67.0, "r²SCAN-D4": 63.5, "LC-ωPBE-D3(BJ)": 73.6, "CCSD(T)": 76.1, "ωB97M-V in C-PCM": 85.5}, "energy_without_thermal_terms_by_ωB97M-V_kJ_per_mol": -12.8, "centre": "Si2", "centre's_charge": 1.52, "centre's_neighbours": [{"atoms": "Si2–Cl5", "group": "Cl, which leaves", "length_ang": 2.612, "bond_order": 0.34, "charge": -0.69, "hydrogen_bonds_accepted": 0}, {"atoms": "Si2–O1", "group": "OH", "length_ang": 1.659, "bond_order": 0.7, "charge": -0.84, "hydrogen_bonds_accepted": 1, "angle_from_the_leaving_atom": 82}, {"atoms": "Si2–Cl3", "group": "Cl", "length_ang": 2.068, "bond_order": 0.87, "charge": -0.34, "hydrogen_bonds_accepted": 0, "angle_from_the_leaving_atom": 87}, {"atoms": "Si2–Cl4", "group": "Cl", "length_ang": 2.127, "bond_order": 0.75, "charge": -0.42, "hydrogen_bonds_accepted": 0, "angle_from_the_leaving_atom": 174}, {"atoms": "Si2–O6", "group": "OH", "length_ang": 1.659, "bond_order": 0.7, "charge": -0.84, "hydrogen_bonds_accepted": 1, "angle_from_the_leaving_atom": 82}]}, {"point": "the products' complex", "molecules": "SiH₂O₂Cl₂ + Cl⁻ + 2 H₃O⁺ + H₂O", "energy_without_thermal_terms_by_ωB97M-V_kJ_per_mol": -43.6, "centre": "Si2", "centre's_charge": 1.6, "centre's_neighbours": [{"atoms": "Si2–Cl5", "group": "Cl, which leaves", "length_ang": 3.976, "bond_order": 0, "charge": -0.71, "hydrogen_bonds_accepted": 2}, {"atoms": "Si2–O1", "group": "OH", "length_ang": 1.624, "bond_order": 0.75, "charge": -0.87, "hydrogen_bonds_accepted": 1}, {"atoms": "Si2–Cl3", "group": "Cl", "length_ang": 2.041, "bond_order": 0.9, "charge": -0.32, "hydrogen_bonds_accepted": 0}, {"atoms": "Si2–Cl4", "group": "Cl", "length_ang": 2.045, "bond_order": 0.89, "charge": -0.33, "hydrogen_bonds_accepted": 0}, {"atoms": "Si2–O7", "group": "OH", "length_ang": 1.632, "bond_order": 0.73, "charge": -0.87, "hydrogen_bonds_accepted": 1}], "imaginary_modes_counted_as_real_per_cm": ["30i"]}], "barrier": {"range_over_the_methods_kJ_per_mol": 15.4, "that_range_as_percent_of_ωB97M-V's_barrier": 22, "by_ωB97M-V_it_runs": "from the separate reactants to saddle 1", "its_parts_by_ωB97M-V_kJ_per_mol": {"energy_in_a_vacuum": 50.6, "the_continuum": -50.2, "zero_point_energy": 12.9, "thermal_enthalpy": -4.6, "minus_T_times_entropy": 62.6}, "the_same_rise_by_the_structures'_B3LYP-D4_kJ_per_mol": 78.0}, "rates": [{"celsius": 25, "barrier_by_ωB97M-V_kJ_per_mol": 71.4, "log10_of_the_rate_per_second_with_1_mol_per_L_of_etchant": {"ωB97M-V": 0.3, "PBE0-D3(BJ)": 0.1, "r²SCAN-D4": 0.5, "LC-ωPBE-D3(BJ)": -0.3, "CCSD(T)": -1.0, "ωB97M-V in C-PCM": -2.2}, "log10_of_the_dilute_rate_constant_from_the_separate_reactants_by_ωB97M-V_L_per_mol_s": 0.3}, {"celsius": 80, "barrier_by_ωB97M-V_kJ_per_mol": 82.8, "log10_of_the_rate_per_second_with_1_mol_per_L_of_etchant": {"ωB97M-V": 0.6, "PBE0-D3(BJ)": 0.5, "r²SCAN-D4": 0.8, "LC-ωPBE-D3(BJ)": 0.1, "CCSD(T)": -0.4, "ωB97M-V in C-PCM": -1.6}}, {"celsius": 160, "barrier_by_ωB97M-V_kJ_per_mol": 99.4, "log10_of_the_rate_per_second_with_1_mol_per_L_of_etchant": {"ωB97M-V": 1.0, "PBE0-D3(BJ)": 0.9, "r²SCAN-D4": 1.1, "LC-ωPBE-D3(BJ)": 0.4, "CCSD(T)": 0.1, "ωB97M-V in C-PCM": -1.0}}], "net_reaction": {"about": "That bond's reaction with the neutral reagent, between separate molecules in the continuum with no explicit water, each at 1 mol/L but for water, which is pure. Against eight measured equilibria, ωB97M-V's net reactions are 28 kJ/mol (109%) too favourable for the four in which HF replaces a borate's OH, and 6 (47%) off on average for the rest.", "smiles": "O + O[Si](Cl)(Cl)Cl >> Cl + O[Si](O)(Cl)Cl", "free_energy_at_25_C_kJ_per_mol": {"ωB97M-V": -23.2, "PBE0-D3(BJ)": -18.4, "r²SCAN-D4": -24.6, "LC-ωPBE-D3(BJ)": -21.6, "CCSD(T)": -22.0, "ωB97M-V in C-PCM": -29.3}, "energy_without_thermal_terms_by_ωB97M-V_kJ_per_mol": -10.7}, "starts_in_the_search": 10640, "series": ["Si–Cl, with OH or Cl on the centre, in which what changes is the number of Cl groups on the centre", "SiCl₂(OH)–Cl with each etchant"], "structures_ang": {"the separate cluster": ["O 0.202 0.997 -0.883", "Si 0.105 -0.206 0.188", "Cl -0.834 -1.850 -0.591", "Cl -0.903 0.353 1.880", "Cl 2.024 -0.693 0.677", "H -0.593 1.399 -1.270"], "the reactants' complex": ["O -0.956 -1.238 -0.519", "Si -1.249 -0.804 -2.039", "Cl -3.250 -0.513 -2.371", "Cl -0.574 -2.307 -3.247", "Cl -0.271 0.927 -2.536", "O 2.345 0.832 0.402", "O -1.688 0.246 1.492", "O 0.311 2.107 1.101", "O 1.701 -1.600 0.287", "H -1.281 -0.683 0.262", "H 0.022 2.719 0.406", "H 2.106 -0.188 0.350", "H 3.028 0.950 1.086", "H -1.627 -0.203 2.352", "H -2.601 0.575 1.437", "H 1.484 1.375 0.695", "H -0.445 1.487 1.246", "H 0.760 -1.604 0.001", "H 2.184 -2.079 -0.406"], "saddle 1": ["O -1.176 -0.241 -1.396", "Si -1.834 -1.107 -0.169", "Cl -1.245 -0.742 1.782", "Cl -2.530 -3.023 -0.516", "Cl -3.680 -0.067 -0.140", "O 2.149 -0.450 0.569", "O -0.459 2.393 -0.933", "O 1.300 1.999 0.766", "O 0.185 -2.123 -0.351", "H -0.347 -0.583 -1.773", "H 2.932 -0.483 -0.007", "H 2.462 -0.756 1.438", "H 1.623 1.033 0.695", "H -0.829 1.511 -1.166", "H -1.203 2.911 -0.583", "H 0.513 2.176 0.052", "H 0.939 2.125 1.662", "H 0.266 -2.996 0.067", "H 0.933 -1.577 0.003"], "intermediate 1": ["O -0.565 1.262 -1.016", "Si -1.447 1.423 0.390", "Cl -2.556 3.163 -0.406", "Cl -3.190 0.298 0.675", "Cl -0.672 2.509 2.004", "O 1.244 -0.563 -1.448", "O -0.473 -2.270 -0.448", "O -0.501 -0.056 1.055", "O 2.165 0.044 0.935", "H -0.760 1.905 -1.717", "H 1.806 -0.391 -0.626", "H 0.570 0.196 -1.420", "H 0.683 -1.368 -1.207", "H -1.254 -2.490 -0.982", "H -0.196 -3.100 -0.025", "H -0.624 -0.923 0.567", "H 0.492 0.051 1.150", "H 2.615 0.899 1.041", "H 2.664 -0.589 1.477"], "saddle 2": ["O 0.114 0.302 1.520", "Si -0.258 -1.286 1.901", "Cl -2.260 -1.948 1.892", "Cl -0.411 -0.690 4.078", "Cl 1.180 -2.757 2.364", "O -0.059 -1.619 0.163", "O -1.296 -0.486 -1.572", "O 1.696 1.142 -0.297", "O 0.185 1.638 -2.301", "H 0.077 0.926 2.264", "H 1.134 1.404 -1.116", "H 0.607 1.565 -3.174", "H -0.009 -2.554 -0.094", "H -0.694 -1.024 -0.696", "H -0.806 0.328 -1.876", "H 2.158 1.935 0.032", "H 1.060 0.806 0.440", "H -2.162 -0.189 -1.240", "H -0.255 2.506 -2.288"], "intermediate 2": ["O -1.366 0.587 1.395", "Si -0.796 1.877 0.492", "Cl -2.014 3.564 0.250", "Cl 0.067 2.773 2.469", "Cl -1.521 0.918 -1.348", "O 0.759 1.903 -0.129", "O 1.926 0.032 -1.406", "O 0.850 -2.222 -0.711", "O -1.221 -1.890 0.815", "H -1.215 0.673 2.353", "H 1.428 0.797 -0.926", "H -2.019 -2.193 0.343", "H 1.418 2.308 0.463", "H 1.504 -0.863 -1.148", "H 1.829 0.152 -2.370", "H 0.594 -2.723 -1.507", "H 1.509 -2.779 -0.258", "H -1.318 -0.884 1.019", "H -0.413 -2.032 0.204"], "saddle 3": ["O -1.570 -1.110 -0.645", "Si -0.628 -0.512 -1.872", "Cl -1.421 -0.518 -3.782", "Cl -0.958 1.535 -1.396", "Cl -0.113 -3.050 -2.214", "O 1.022 -0.439 -1.721", "O 0.537 1.188 2.079", "O -1.582 -0.265 1.785", "O 2.277 0.674 0.234", "H -1.573 -2.087 -0.622", "H -0.755 0.326 1.920", "H 1.781 0.269 -0.565", "H 1.449 -1.301 -1.890", "H 0.294 2.131 2.038", "H 0.927 1.060 2.963", "H -1.609 -0.575 0.810", "H -2.378 0.274 1.960", "H 2.701 1.505 -0.053", "H 1.600 0.895 0.971"], "the products' complex": ["O 1.302 1.065 0.090", "Si 1.186 1.065 1.710", "Cl 2.653 -0.160 2.427", "Cl 1.443 2.938 2.489", "Cl -0.875 2.439 -1.400", "O 1.426 -1.132 -1.308", "O -0.297 0.495 2.086", "O -1.026 -1.901 -1.283", "O -2.006 0.128 0.052", "H 0.639 1.613 -0.448", "H 1.435 -0.264 -0.781", "H 1.729 -0.944 -2.217", "H -1.425 -1.999 -2.166", "H -1.471 0.174 0.897", "H -0.625 0.463 3.001", "H 0.454 -1.469 -1.348", "H -1.140 -2.763 -0.844", "H -1.714 0.945 -0.499", "H -1.687 -0.692 -0.456"]}, "run_times": ["search by a learned potential (OrbMol-v2) plus a model of solvation, 2 runs (13 to 19 atoms): 310 to 934 s each on 16 vCPUs (AMD EPYC, Intel Xeon).", "convergence of saddles, with the descents to their ends, by B3LYP-D4 in C-PCM water, in PySCF, 3 runs (19 atoms): 147 to 439 s each on 8 vCPUs (AMD EPYC, Intel Xeon).", "relaxation of the lowest candidates by B3LYP-D4 in C-PCM water, in PySCF, 4 runs (19 atoms): 273 to 367 s each on 8 vCPUs (AMD EPYC, Intel Xeon).", "vibrations by B3LYP-D4 in C-PCM water, in PySCF, 7 runs (19 atoms): 303 to 691 s each on 16 vCPUs (AMD EPYC, Intel Xeon).", "search by a learned potential (OrbMol-v2) plus a model of solvation, 4 runs (2 to 7 atoms): 9 to 97 s each on 4 vCPUs (AMD EPYC).", "relaxation of the lowest candidates by B3LYP-D4 in C-PCM water, in PySCF, 5 runs (2 to 13 atoms): 16 to 107 s each on 4 vCPUs (AMD EPYC).", "vibrations by B3LYP-D4 in C-PCM water, in PySCF, 5 runs (2 to 13 atoms): 7 to 149 s each on 4 vCPUs (AMD EPYC, Intel Xeon).", "def2-TZVPD single points in PySCF, in four functionals in SMD water, and in ωB97M-V also in C-PCM and a vacuum, 12 runs (2 to 19 atoms): 9 to 541 s each on 4 vCPUs (AMD EPYC, Intel Xeon)."]}